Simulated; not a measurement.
{"formula": "MnSiO3", "space_group": "P-1", "property": "surface energy and band edges", "of": {"face": "(1 0 0)", "termination": "O (out of MnO3), with Mn (out of MnO) at 0.18 Å, O (out of MnO) at 0.69 Å, MnO2 (out of MnO3) at 0.90 Å and Si at 1.27 Å beneath it as cut"}, "method": {"name": "r²SCAN+U (U = 1.7 eV on Mn) on a slab, with HSE06 for the band edges that are marked so", "program": "dft", "known_error": "Magnets with a gap are untested, and on ten faces of other crystals ionisation energies were on average 0.8 eV too low in r²SCAN and 0.4 eV off in HSE06, and up to 1.7 and 1.1 too low. No slab in those tests had a U."}, "notes": ["The slab was started in the crystal's magnetic order, and no other was tried at the face.", "The band edges are the crystal's own, and leave out the face's states in the gap.", "The moments are sizes, for each element's outermost atoms, however deep those lie. Each is within a sphere whose radius is about 0.4 of its atom's shortest bond, so a change in that bond at the face changes the value by that alone.", "The cut isn't flat, but goes round some atoms.", "The cut breaks 18.1 Mn–O (2.12 to 2.35 Å) bonds per nm², for the two new faces together.", "With a U, the d or f electrons at a face may have several states, and no other was sought.", "The slab is bare and stoichiometric. A learned potential (PET-OMat) chose its cut and starting positions, from which r²SCAN+U relaxed it, with its middle held. A reconstruction may have been missed.", "The remaining notes are on the crystal's structure and ground state.", "In our tests on oxides of divalent Mn or Ni, the gap in r²SCAN with a U was mostly too narrow, by up to 1.8 eV.", "r²SCAN+U can choose the wrong magnetic order, or give one to a crystal that really has none."], "caution": "The crystal's structure or ground state is in some doubt; see the notes after the results.", "structure": {"cell": {"a": 6.73, "b": 7.613, "c": 16.004, "alpha": 91.96, "beta": 96.12, "gamma": 94.8}, "sites": [["Mn", "2i", 0.0429, 0.0678, 0.1047], ["Mn", "2i", 0.0675, 0.5341, 0.606], ["Mn", "2i", 0.1595, 0.6146, 0.8059], ["Mn", "2i", 0.1725, 0.145, 0.3129], ["Mn", "2i", 0.1958, 0.6888, 0.0174], ["Mn", "2i", 0.2631, 0.2395, 0.5081], ["Mn", "2i", 0.3759, 0.8518, 0.2066], ["Si", "2i", 0.1205, 0.2065, 0.7517], ["Si", "2i", 0.2201, 0.8368, 0.4704], ["Si", "2i", 0.2412, 0.2878, 0.9342], ["Si", "2i", 0.3193, 0.9186, 0.663], ["Si", "2i", 0.3234, 0.4541, 0.1899], ["Si", "2i", 0.4227, 0.5413, 0.3807], ["Si", "2i", 0.4924, 0.8201, 0.9119], ["O", "2i", 0.0332, 0.6939, 0.4807], ["O", "2i", 0.0591, 0.1687, 0.9705], ["O", "2i", 0.0692, 0.3985, 0.7234], ["O", "2i", 0.0697, 0.922, 0.2253], ["O", "2i", 0.1379, 0.3059, 0.1933], ["O", "2i", 0.155, 0.7685, 0.6899], ["O", "2i", 0.1681, 0.0188, 0.4286], ["O", "2i", 0.1773, 0.4854, 0.9287], ["O", "2i", 0.2355, 0.1141, 0.6788], ["O", "2i", 0.2497, 0.3871, 0.3947], ["O", "2i", 0.2556, 0.8453, 0.9072], ["O", "2i", 0.2769, 0.6197, 0.1342], ["O", "2i", 0.2837, 0.2207, 0.8386], ["O", "2i", 0.3414, 0.8988, 0.5626], ["O", "2i", 0.3515, 0.0165, 0.1019], ["O", "2i", 0.3547, 0.48, 0.5773], ["O", "2i", 0.3794, 0.738, 0.4178], ["O", "2i", 0.4182, 0.5567, 0.2786], ["O", "2i", 0.448, 0.2651, 0.9958], ["O", "2i", 0.4612, 0.0717, 0.2862], ["O", "2i", 0.4946, 0.6535, 0.8422]], "relaxed_in": "r²SCAN+U (U = 1.7 eV on Mn)", "starting_structure": "a measured one from the Crystallography Open Database", "slab": {"atoms": 210, "thickness_A": 20.0, "surface_cell": {"a": 7.61, "b": 16.0, "gamma": 92.0}}}, "values": {"surface_energy_J_per_m2": 0.96, "ionisation_energy_eV": 6.15, "electron_affinity_eV": 2.92, "ionisation_energy_hse06_eV": 6.8, "electron_affinity_hse06_eV": 2.57, "gap_at_face_eV": 2.46, "filled_surface_states_above_valence_top_eV": 0.32, "empty_surface_states_below_conduction_bottom_eV": 0.45, "tensile_surface_stress_averaged_over_directions_N_per_m": 1.2, "outer_atoms_move_out_from_slab_middle_A": {"O": 0.0}, "moment_within_spheres_of_topmost_atoms_μB": {"Mn": 3.85}, "their_moment_within_spheres_in_the_crystal_μB": {"Mn": 4.26}}, "ground_state": {"method": "r²SCAN+U", "program": "dft", "energy_above_hull_meV_per_atom": 0, "magnetic_order": "ferrimagnetic", "kind_of_order_is_decided_in_this_method": false}, "notes_on_the_results": {"notes": ["The remaining notes are on the crystal's structure and ground state.", "The magnetic order is undecided, since the lowest states are too close to rank with confidence."]}, "run_times": {"this_property": ["The learned potential PET-OMat, first guess at the structure, which DFT may not use (70 atoms): 27 s on 4 vCPUs (AMD EPYC).", "The learned potential PET-OMat, screening and relaxations of candidate slabs, 6 runs: from 9 s (at most 96 atoms) to 23 min (at most 200 atoms, 10 faces) on 16 vCPUs (Intel Xeon), summing to 39 min.", "r²SCAN+U relaxation in a fixed cell, 5 runs (3 k-points, spin-polarised, cell with vacuum): from 2.2 min (140 atoms, 6 steps) to 6.9 min (210 atoms, 6 steps) on 16 vCPUs, summing to 20 min.", "r²SCAN+U single point, 9 runs (spin-polarised): from 50 s (70 atoms, 24 k-points) to 7.1 min (210 atoms, 6 k-points, cell with vacuum) on 16 vCPUs, summing to 27 min.", "r²SCAN+U single point (70 atoms, 24 k-points, spin-polarised): 5 s on one H100 GPU.", "r²SCAN+U single point with band energies, 4 runs (spin-polarised): from 25 s (70 atoms, 9 k-points, bands at 1 k-point) to 19 min (210 atoms, 6 k-points, bands at 17 k-points, cell with vacuum) on 16 vCPUs (AMD EPYC), summing to 38 min.", "HSE06 single point with band energies (70 atoms, 9 k-points, bands at 1 k-point, spin-polarised): 2.3 min on 32 vCPUs (AMD EPYC).", "HSE06 single point, 2 runs (140 atoms, 2 k-points, spin-polarised, cell with vacuum): 2.7 to 3.5 h each on 32 vCPUs (Intel Xeon).", "Together these used 233 vCPU-hours and 5 s of an H100.", "These runs were for 3 cuts of its faces together."]}}